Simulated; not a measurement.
{"formula": "Ba2PaN3", "space_group": "C2/m", "property": "electric field gradients and quadrupole couplings", "method": {"name": "r²SCAN", "program": "dft", "known_error": "In our tests on 74 crystals, 83 quadrupole couplings of various elements lay typically 10% from the measured ones, and within 25% four times in five, though small ones can be far off."}, "notes": ["The gradients are for atoms at rest. Vzz is the tensor's principal value of largest size. A coupling is the size of eQVzz/h, for the isotope's tabulated quadrupole moment Q (Stone, IAEA, INDC(NDS)-0833, 2021). A site's number counts its element's sites in the structure's order.", "Spin–orbit coupling is left out, which can move the gradients at and beside Pa. In our tests it moved some heavy elements' by next to nothing, and Bi's in Bi₂Se₃ by over half.", "The remaining notes are on the crystal's structure and ground state.", "Few compounds of Pa have been made, so a missing competing phase is likelier than usual.", "With spin–orbit coupling a gap in r²SCAN is usually too narrow, so it needn't be nearer the real one than the gap without."], "caution": "Some of these results are doubtful; see the notes after them.", "values": {"sites": {"Ba1": {"Vzz_1e21_V_per_m2": -32.9, "asymmetry": 0.53, "isotope": "137Ba", "quadrupole_coupling_size_MHz": 188, "highest_NQR_line_MHz": 98.0}, "Ba2": {"Vzz_1e21_V_per_m2": 27.1, "asymmetry": 0.19, "isotope": "137Ba", "quadrupole_coupling_size_MHz": 155, "highest_NQR_line_MHz": 77.7}, "Ba3": {"Vzz_1e21_V_per_m2": -24.5, "asymmetry": 0.02, "isotope": "137Ba", "quadrupole_coupling_size_MHz": 140, "highest_NQR_line_MHz": 69.9}, "Pa": {"Vzz_1e21_V_per_m2": null}, "N1": {"Vzz_1e21_V_per_m2": 0.87, "asymmetry": 0.84, "Vzz_axis": "at 54° to its shortest bond (to Pa)", "isotope": "14N", "quadrupole_coupling_size_MHz": 0.429, "highest_NQR_line_MHz": 0.412}, "N2": {"Vzz_1e21_V_per_m2": 0.81, "asymmetry": 0.54, "Vzz_axis": "at 53° to its shortest bond (to Pa)", "isotope": "14N", "quadrupole_coupling_size_MHz": 0.402, "highest_NQR_line_MHz": 0.356}}}, "structure": {"cell": {"a": 6.509, "b": 11.19, "c": 6.754, "beta": 108.32}, "sites": [["Ba", "2a", 0, 0, 0], ["Ba", "2d", 0, 0.5, 0.5], ["Ba", "4g", 0, 0.3378, 0], ["Pa", "4h", 0, 0.1659, 0.5], ["N", "4i", 0.1728, 0, 0.6891], ["N", "8j", 0.2359, 0.1949, 0.3002]], "relaxed_in": "r²SCAN", "starting_structure": "a calculated one from the Alexandria database"}, "ground_state": {"method": "r²SCAN", "program": "dft", "energy_above_hull_meV_per_atom": 0, "magnetic_order": "none"}, "notes_on_the_results": {"notes": ["In 10²¹ V/m², Vzz comes out as +15.5 (asymmetry 0.22) at Pa. That isn't given as a value, since the f shell may be partly filled, and this calculation can't be relied on for which of its orbitals are filled.", "By Löwdin's projections, N1's p orbital along the axis of Vzz holds 1.34 electrons, and the two across it 1.36 each on average; N2's p orbital along the axis of Vzz holds 1.34 electrons, and the two across it 1.36 each on average. These counts move charge from anions to cations, so they compare only between sites with like neighbours, and to about 0.03 electron. In our tests an imbalance of under 0.2 electron followed the gradient poorly.", "Where the asymmetry is near 1, Vzz's sign and axis say little.", "The remaining notes are on the crystal's structure and ground state.", "At its size, the gap in r²SCAN is typically 20 to 40% too narrow, by our tests, and can be under half the real one."]}, "run_times": {"this_property": ["r²SCAN single point with electric field gradients (12 atoms, 180 k-points): 68 s on 4 vCPUs (Intel Xeon).", "r²SCAN single point (12 atoms, 180 k-points): 31 s on 4 vCPUs (Intel Xeon).", "Together these used 6.6 vCPU-minutes."]}}